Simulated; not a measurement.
{"material": "amorphous Si₄₅Te₅₅", "family": "selector and phase-change alloys", "design": {"base": "Te", "second": "Si", "second_percent": 45, "third": null, "third_percent": 0, "fourth": null, "fourth_percent": 0}, "nominal_atomic_percent": {"Si": 45.0, "Te": 55.0}, "method": "One cell of this glass, which learned potentials quenched from the melt and DFT then relaxed. One cell's values scatter about the glass's. The melts were cooled under a load, which was chosen to bring six trial glasses near their measured densities. So fast a quench leaves more disorder than a real glass has, and the composition may really crystallise or unmix. VASP then calculated the cells in r²SCAN+rVV10 at one k-point, without spin. A cell counts as relaxed if no force is over 0.15 eV/Å. A learned potential proposes how the ions follow a strain or a field, and directions in which it slides are pinned. That can leave one cell's modulus a fifth too high. The moduli are Voigt's averages, an upper bound. Neighbours are counted within 0.4 Å of the sum of their covalent radii but not across four-membered rings, and their means are over the atoms. The mean bond length averages each kind of bond's median. The formation energy is from the elements' crystals and molecules, whose runs had their own cutoff and k-meshes, with no correction. The electrons' responses are plain r²SCAN's. The spectrum is of independent electrons on a finer mesh, with the empty bands raised by HSE06's shift. Tauc's line is fitted where α is 100,000 to 400,000 per cm. The index is at 1550 nm, from that spectrum alone. The index leaves out the defects' absorption, below the Tauc gap or under 0.25 eV in r²SCAN. A nearly gapless cell's index can be a fifth from the others'.", "check_against_measurements": {"summary": "Against measurements on chalcogenide films and glasses, this method's mean error, and its root-mean-square error in a change, were: density 3% low and 4% (32 cases, and 1 with no value); Young's modulus 14% low and 20% (32 cases); index 7% high and 11% (18 cases); dielectric constant κ 4% high and 24% (8 cases, and 2 with no value); Tauc gap 22% low and 29% (27 cases). Over amorphous materials of all sorts, they were 1% high and 2% for 50 bond lengths, and 1% high and 13% for 53 coordination numbers. Between like materials the Tauc gap did no better than predicting no change. There were too few cases to judge dielectric constant κ. No formation energy or thermal conductivity was compared.", "properties": {"density": {"bar": "met", "least_change_taken_as_resolved": "10%"}, "Young's modulus": {"bar": "missed, with an error in a change of 20%, against a bar of 13% and 44% for predicting no change", "least_change_taken_as_resolved": "22%"}, "refractive index": {"bar": "missed, with an error in a change of 11%, against a bar of 3.5% and 22% for predicting no change", "least_change_taken_as_resolved": "13%"}, "mean bond length": {"bar": "missed, with an error in a change of 2.7% among films, against a bar of 2% and 22% for predicting no change", "least_change_taken_as_resolved": "4%"}, "mean coordination number": {"bar": "missed, with an error in a change of 13% (15% among films), against a bar of 10% and 69% for predicting no change", "least_change_taken_as_resolved": "17%"}}, "failed": {"Tauc gap, between like materials": "an error in a change of 29%, against a bar of 9% and 24% for predicting no change"}}, "atoms_in_the_cell": {"Si": 45, "Te": 55}, "density_g_per_cm3": 4.136, "youngs_modulus_gpa": 25.042, "mean_coordination": 2.9, "mean_bond_length_angstrom": 2.497, "formation_energy_ev_per_atom": 0.049, "static_dielectric_constant": 10.657, "refractive_index": 3.067, "tauc_gap_ev": 1.09, "bulk_modulus_gpa": 16.728, "shear_modulus_gpa": 10.013, "electronic_dielectric_constant": 8.652, "hse06_gap_between_levels_at_gamma_ev": 1.051, "failures": [], "structure_from_the_learned_potential": {"cubic_cell_side_angstrom": 14.87, "positions_angstrom": {"Si": [[9.736, 7.682, 11.701], [8.002, 10.205, 9.23], [9.304, 14.52, 3.865], [10.484, 8.74, 1.117], [0.831, 5.313, 4.134], [6.152, 9.55, 10.605], [0.335, 2.942, 7.246], [4.505, 13.001, 8.992], [10.251, 7.266, 14.077], [8.424, 0.61, 1.901], [1.932, 3.979, 8.708], [10.013, 9.644, 10.399], [2.56, 1.451, 13.828], [12.892, 14.378, 7.02], [10.386, 8.939, 6.75], [11.747, 0.746, 5.375], [1.486, 3.257, 10.886], [4.558, 1.813, 9.789], [3.626, 0.19, 8.412], [8.14, 11.717, 1.989], [14.75, 1.598, 10.479], [12.578, 12.401, 10.286], [13.079, 12.008, 6.575], [4.408, 6.066, 4.128], [11.596, 9.131, 8.736], [7.337, 4.265, 3.112], [5.301, 11.283, 11.994], [0.155, 0.55, 6.756], [2.427, 13.578, 1.643], [5.432, 3.078, 0.441], [6.328, 5.103, 1.187], [1.29, 7.587, 4.505], [3.466, 13.402, 5.375], [14.192, 4.457, 5.755], [3.45, 2.446, 11.821], [9.988, 4.009, 0.697], [13.005, 6.356, 6.697], [13.459, 0.491, 12.128], [14.512, 7.526, 1.206], [1.208, 14.004, 5.128], [14.764, 7.469, 9.767], [12.584, 7.022, 8.984], [13.205, 10.84, 8.648], [6.708, 13.569, 9.669], [0.703, 6.931, 11.889]], "Te": [[3.202, 12.248, 11.005], [7.884, 12.522, 4.362], [8.403, 12.507, 8.193], [5.035, 4.332, 12.418], [8.24, 5.499, 14.361], [1.442, 6.359, 8.063], [1.129, 14.596, 8.983], [7.902, 8.672, 7.23], [1.178, 0.465, 2.966], [11.732, 14.576, 9.266], [1.969, 10.334, 13.944], [9.296, 1.097, 5.926], [4.179, 11.545, 6.953], [6.552, 2.107, 13.301], [8.844, 8.094, 2.943], [14.377, 12.968, 11.942], [0.05, 11.766, 4.861], [14.713, 5.059, 1.8], [0.31, 4.594, 12.681], [6.312, 1.878, 2.712], [7.127, 12.98, 12.077], [7.172, 7.544, 11.846], [0.577, 12.209, 0.66], [14.236, 8.481, 5.873], [1.56, 8.771, 2.303], [0.501, 9.932, 9.622], [10.286, 11.246, 0.758], [13.318, 3.029, 8.922], [10.891, 5.752, 10.419], [3.245, 7.41, 11.936], [6.767, 9.607, 1.924], [4.393, 0.777, 6.09], [4.51, 6.744, 1.652], [7.023, 1.235, 9.595], [6.631, 5.457, 5.176], [13.013, 2.696, 4.284], [0.062, 1.304, 14.136], [4.436, 3.917, 8.401], [9.819, 4.094, 3.202], [11.013, 11.032, 5.406], [11.731, 14.1, 3.333], [2.96, 4.032, 4.523], [10.883, 11.461, 11.883], [2.958, 3.201, 0.731], [4.709, 10.556, 14.339], [14.104, 8.226, 13.604], [4.069, 12.356, 3.159], [9.984, 1.559, 0.109], [12.674, 8.746, 2.367], [7.28, 13.646, 0.609], [10.711, 6.664, 5.666], [11.833, 5.287, 14.399], [4.201, 8.384, 9.437], [3.611, 8.049, 5.436], [3.873, 14.325, 14.575]]}}, "structure_relaxed_by_dft": {"cubic_cell_side_angstrom": 14.925, "positions_angstrom": {"Si": [[9.793, 7.73, 11.695], [8.226, 10.322, 9.283], [9.384, 14.589, 3.841], [10.386, 8.72, 1.038], [0.765, 5.315, 4.155], [6.269, 9.649, 10.433], [0.384, 2.911, 7.279], [4.589, 13.044, 9.001], [10.212, 7.211, 14.063], [8.33, 0.656, 1.97], [1.908, 3.955, 8.803], [10.202, 9.704, 10.447], [2.477, 1.489, 13.951], [13.051, 14.387, 7.067], [10.561, 8.986, 6.833], [11.869, 0.715, 5.456], [1.448, 3.157, 10.941], [4.586, 1.814, 9.942], [3.684, 0.205, 8.524], [8.112, 11.755, 1.981], [14.789, 1.493, 10.508], [12.825, 12.375, 10.362], [13.274, 12.03, 6.645], [4.378, 6.143, 4.111], [11.794, 9.154, 8.812], [7.255, 4.199, 3.059], [5.412, 11.27, 11.94], [0.236, 0.545, 6.794], [2.432, 13.698, 1.67], [5.121, 3.601, 14.806], [6.315, 5.183, 1.134], [1.235, 7.598, 4.454], [3.541, 13.567, 5.432], [14.272, 4.45, 5.839], [3.432, 2.435, 11.947], [9.933, 3.992, 0.635], [13.147, 6.363, 6.812], [13.486, 0.427, 12.201], [14.402, 7.486, 1.203], [1.284, 14.098, 5.154], [0.009, 7.45, 9.966], [12.767, 7.053, 9.114], [13.421, 10.831, 8.706], [6.785, 13.62, 9.698], [0.706, 6.774, 12.112]], "Te": [[3.303, 12.323, 11.032], [8.023, 12.544, 4.358], [8.54, 12.619, 8.227], [4.76, 4.623, 12.425], [8.199, 5.465, 14.277], [1.524, 6.369, 8.223], [1.169, 14.573, 9.002], [8.078, 8.768, 7.296], [1.084, 0.474, 2.991], [11.884, 14.499, 9.306], [1.934, 10.467, 13.925], [9.395, 1.046, 5.949], [4.253, 11.62, 6.944], [6.331, 1.997, 13.389], [8.76, 8.152, 2.91], [14.598, 13.014, 12.015], [0.223, 11.802, 4.977], [14.522, 5.029, 1.908], [14.913, 4.424, 12.566], [6.275, 1.866, 2.85], [7.22, 13.015, 12.099], [7.243, 7.637, 11.776], [0.609, 12.263, 0.755], [14.272, 8.478, 5.857], [1.43, 8.744, 2.229], [0.681, 9.894, 9.603], [10.121, 11.202, 0.565], [13.382, 2.954, 8.914], [10.997, 5.804, 10.462], [3.13, 7.172, 12.511], [6.66, 9.677, 1.972], [4.395, 0.912, 6.219], [4.491, 6.817, 1.627], [7.045, 1.241, 9.69], [6.597, 5.501, 5.11], [12.996, 2.759, 4.381], [14.885, 1.272, 14.23], [4.432, 3.951, 8.587], [9.759, 4.21, 3.126], [11.176, 11.104, 5.517], [11.837, 14.235, 3.343], [2.943, 4.11, 4.527], [11.139, 11.448, 11.98], [2.789, 3.338, 0.72], [4.678, 10.466, 14.261], [14.04, 8.121, 13.665], [4.13, 12.563, 3.191], [9.844, 1.554, 0.092], [12.538, 8.705, 2.367], [7.336, 13.722, 0.599], [10.863, 6.673, 5.774], [11.819, 5.233, 14.44], [4.624, 8.71, 8.94], [3.524, 8.113, 5.403], [3.913, 14.502, 14.721]]}}, "run_times": ["melt and quench on a learned NEP in LAMMPS, and an anneal on PET-MAD-S 1.6, 6 runs (100 atoms): 1,010 to 1,794 s each on 4 vCPUs (AMD EPYC).", "r²SCAN+rVV10 relaxation in VASP, 6 runs (100 atoms): 280 to 1,405 s each on 16 vCPUs (AMD EPYC, Intel Xeon).", "r²SCAN response to a field in VASP, 4 runs (100 atoms): 1,554 to 2,436 s each on 16 vCPUs (AMD EPYC).", "r²SCAN+rVV10 force constants in VASP, 4 runs (100 atoms): 499 to 874 s each on 16 vCPUs (AMD EPYC, Intel Xeon).", "r²SCAN+rVV10 elastic constants in VASP, 6 runs (100 atoms): 802 to 1,145 s each on 16 vCPUs (AMD EPYC, Intel Xeon).", "HSE06 levels in VASP, 4 runs (100 atoms): 128 to 228 s each on 16 vCPUs (AMD EPYC).", "r²SCAN optical spectrum in VASP, 4 runs (100 atoms): 357 to 575 s each on 16 vCPUs (AMD EPYC, Intel Xeon)."]}